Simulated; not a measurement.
{"material": "amorphous Zr₈₀Mg₁₂Sr₈ oxynitride with 17% N", "nominal_atomic_percent": {"Mg": 4.51, "N": 10.61, "O": 51.79, "Sr": 3.01, "Zr": 30.09}, "how_its_cells_were_made": "The learned potential PET-MAD-S 1.6 cooled 6 melts of about 98 atoms (starting temperature 3700 to 4300 K) at 88 to 730 K/ps, with its pressure corrected to DFT's, to 45% of their starting temperature, and then to 300 K in a few ps. VASP, in r²SCAN+rVV10 without spin, then relaxed each glass's atoms and volume at 0 K. Springs kept the hot anions from pairing. So fast a quench leaves more disorder than a real glass has, and the composition may really crystallise or unmix.", "cell": "Number 5 of 6. One cell's values scatter about the glass's.", "atoms_in_the_cell": {"Mg": 4, "N": 10, "O": 50, "Sr": 3, "Zr": 29}, "structure": {"method": "A learned potential's quench, last relaxed in r²SCAN+rVV10 by our DFT code.", "cubic_cell_side_angstrom": 10.831, "positions_angstrom": {"Mg": [[5.99, 10.19, 7.98], [7.1, 2.81, 9.4], [3.86, 10.63, 5.92], [10.07, 2.07, 4.37]], "N": [[2.01, 7.76, 7.17], [6.21, 1.02, 2.28], [4.15, 6.61, 5.97], [1.87, 5.49, 4.29], [7.46, 9.42, 0.35], [2.56, 9.48, 4.63], [8.29, 2.72, 0.28], [5.38, 6.25, 8.53], [7.26, 4.42, 6.48], [9.7, 0.4, 9.05]], "O": [[4.84, 9.1, 1.05], [4.54, 1.4, 5.01], [0.91, 2.92, 0.27], [2.96, 2.59, 2.86], [4.92, 9.06, 9.31], [7.05, 0.47, 5.76], [6.39, 0.83, 9.47], [0.63, 5.82, 9.61], [4.04, 0.49, 10.63], [1.77, 10.08, 9.26], [10.33, 1.57, 6.35], [7.84, 9.5, 7.84], [5.35, 9.73, 3.92], [9.71, 7.08, 7.37], [8.55, 4.45, 2.71], [0.66, 0.74, 3.79], [7.61, 8.6, 4.11], [6.28, 6.09, 0.63], [8.71, 1.23, 3.26], [0.22, 6.09, 1.69], [6.03, 6.05, 3.95], [5.35, 3.22, 7.9], [9.31, 6.36, 4.36], [2.01, 0.55, 6.47], [2.35, 2.01, 8.88], [5.34, 3.05, 10.46], [2.45, 10.71, 1.74], [7.88, 7.35, 9.57], [7.31, 7.09, 6.08], [0.31, 3.18, 3.11], [6.76, 2.95, 4.26], [2.74, 7.6, 9.82], [5.3, 4.02, 2.35], [3.4, 5.69, 1.74], [2.19, 8.25, 1.43], [2.53, 4.34, 7.47], [5.01, 9.05, 6.61], [4.42, 3.91, 5.2], [3.92, 7.47, 3.61], [10.7, 9.72, 7.19], [8.35, 4.57, 8.85], [7.85, 2.04, 7.53], [4.78, 0.78, 7.42], [9.73, 3.93, 5.25], [9.29, 10.13, 5.11], [10.49, 8.42, 10.29], [3.02, 4.8, 10.31], [0.25, 8.25, 4.64], [10.63, 2.98, 8.63], [10.61, 0.62, 1.08]], "Sr": [[10.82, 9.2, 1.96], [8.99, 5.49, 0.27], [2.12, 2.86, 5.33]], "Zr": [[0.0, 5.13, 3.51], [7.76, 2.64, 2.24], [9.18, 8.02, 5.53], [7.34, 10.59, 3.91], [1.54, 3.95, 9.23], [2.23, 7.41, 5.16], [6.14, 7.85, 10.56], [1.33, 1.71, 2.0], [0.52, 7.67, 8.47], [5.69, 7.89, 4.93], [4.36, 1.76, 9.09], [3.58, 9.35, 2.89], [4.82, 4.73, 0.52], [5.99, 0.06, 0.46], [3.02, 9.52, 10.71], [4.87, 2.24, 3.28], [8.85, 0.22, 7.0], [8.82, 9.36, 9.68], [7.67, 5.07, 4.56], [0.74, 10.25, 5.28], [10.0, 1.88, 10.49], [1.91, 6.4, 0.53], [6.11, 2.33, 6.18], [3.97, 7.77, 7.89], [4.41, 4.88, 7.06], [7.4, 6.15, 7.9], [0.9, 0.65, 8.17], [4.02, 5.39, 3.7], [9.15, 3.53, 7.16]]}}, "density": {"method": "The volume that VASP's r²SCAN+rVV10 gave after the learned potential's quench.", "known_error": "It was 4% from the measured density (root mean square) in 45 oxide glasses and dense films.", "g_per_cm3": 5.16}, "thermal_conductivity": {"method": "Calculated by the harmonic theory of Allen and Feldman, in r²SCAN+rVV10 without spin, by our plane-wave PAW DFT code. That relaxed the cell's atoms again at its volume, to 0.003 eV/Å, and found its force constants by perturbation theory, at 500 eV and Γ. They were interpolated to 4×4×4 wavevectors, with the long-ranged forces of the Born charges. A mode's diffusivity sums its couplings to the others by the heat flux, and we gave that sum's delta function a Gaussian's standard deviation of 1.2 meV, which is four spacings of the lower half of the modes. The modes have Bose–Einstein statistics, and the structure is frozen at every temperature. Anharmonicity, the long free paths of sound waves, any electrons' heat and a film's interfaces are left out.", "known_error": "It usually reads low, and it failed its check on films. For about 55 bulk oxide glasses at room temperature, it gave a median 0.8 of the measured value, and 0.65 to 1.1 for eight in ten. About a quarter of those were measured as diffusivities, which we multiplied by our own heat capacities. For 19 oxide and nitride films the median was 0.8 too, but that range was 0.5 to 1.6, and it predicted the changes between one laboratory's films no better than assuming none. In–Zn and In–Ga–Zn oxides read 0.45 to 0.75, and no oxide of Hf or Zr could be checked. Other temperatures are nearly unchecked, and the cold values can be much lower still, as Si₃N₄'s was at 100 K.", "at_300_k_w_per_m_k": 0.964, "along_x_y_and_z_at_300_k_w_per_m_k": [0.941, 0.981, 0.969], "by_temperature_w_per_m_k": {"100 K": 0.483, "150 K": 0.673, "200 K": 0.807, "250 K": 0.899, "300 K": 0.964, "400 K": 1.04, "500 K": 1.09, "600 K": 1.11}}, "dielectric_response": {"method": "Perturbation theory in r²SCAN+rVV10 by our DFT code, on a shifted 2×2×2 mesh, with the ions' part from the harmonic modes at Γ. One soft mode can dominate that part in a cell.", "known_error": "These weren't themselves checked against measurements. In 356 oxide cells both constants were a median 2% above those of a method in VASP, whose static constant erred by about 25% against measured oxides. That one was 1.6 to 1.8 times too high for five of nine films with much La or Zr, and only 0.4 to 0.6 of the four highest measured constants, those of Nb₂O₅, SrTa₂O₆, LaLuO₃ and a bismuth borate.", "electronic_dielectric_constant": 4.85, "static_dielectric_constant": 26.2, "mean_born_charges_e": {"Mg": 2.18, "N": -3.18, "O": -2.56, "Sr": 2.68, "Zr": 4.93}}, "notes_on_the_results": {"remarks": ["1 of the 6 melts showed Bragg peaks at first, and ended amorphous only when cooled again, faster."]}, "run_times": ["r²SCAN+rVV10 relaxation, perturbation theory with a field and Allen–Feldman sums in our DFT code (96 atoms): 550 s on 16 vCPUs (AMD EPYC)."]}